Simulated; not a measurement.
{"formula": "AcAgSeS", "space_group": "R-3m", "property": "relaxed structure and formation energy", "method": {"name": "r²SCAN+rVV10", "program": "dft", "known_error": "On compounds with a large volume per atom in our tests, it missed measured formation enthalpies by 0.06 eV per atom and volumes by 1.7% on average."}, "notes": ["A learned potential took the relaxation's first steps, and DFT finished it. No distortion of lower symmetry was looked for, except any that an order of spins or orbitals brings, so the crystal may be unstable against one.", "The values with spin–orbit coupling rest on a further run, with no atom moved. All the others leave it out.", "The hull is built from a list of measured and predicted phases of these elements, in the same method. Most of those were relaxed by a learned potential and then loosely by DFT, which in a few left the potential's cell as it was.", "In our tests the cohesive energies of 22 transition metals missed by 0.4 eV per atom on average, and a compound carries its elements' errors in proportion.", "The formation energy is relative to fcc Ag, fcc Ac, trigonal Se and orthorhombic S₈.", "Our list of phases has no other structure of this formula, so none was compared.", "Actinium has no stable isotope, so this crystal is radioactive.", "r²SCAN+rVV10 puts Cu's and Ag's filled d levels too high, so such a compound's gap is typically 0.6 to 1.1 eV too narrow, and can close."], "values": {"formation_energy_eV_per_atom": -1.564, "energy_above_hull_meV_per_atom": 64, "cohesive_energy_eV_per_atom": 4.76, "band_gap_eV": 1.82, "gap_is_direct": false, "least_direct_gap_eV": 1.86, "density_g_per_cm3": 6.86, "volume_Å3_per_atom": 27.0, "magnetic_order": "none", "formation_energy_with_spin_orbit_eV_per_atom": -1.558, "band_gap_with_spin_orbit_eV": 1.77, "least_direct_gap_with_spin_orbit_eV": 1.77, "dimensions_of_bonding": 3, "is_polar": false, "nearest_neighbours_Å": {"Ag–Se": 2.71, "Ac–S": 2.87}, "neighbours": {"Ag": "4 Se (1 at 2.71 and 3 at 2.83 Å) and 3 Ag at 3.32 Å [AgSe₄ tetrahedron]", "Ac": "4 S (3 at 2.87 and 1 at 3.04 Å) and 3 Se at 3.31 Å", "Se": "4 Ag (1 at 2.71 and 3 at 2.83 Å) and 3 Ac at 3.31 Å", "S": "4 Ac (3 at 2.87 and 1 at 3.04 Å)"}, "shortest_distances_of_other_pairs_Å": {"Ag–Ac": 3.83}, "lowest_mixture_of_other_formulas": [{"formula": "AcAgS2", "space_group": "P2_1/c", "share_of_atoms": 0.5, "formation_energy_eV_per_atom": -1.686, "structure_is_from": "Alexandria"}, {"formula": "AcAgSe2", "space_group": "P2_1/c", "share_of_atoms": 0.5, "formation_energy_eV_per_atom": -1.569, "structure_is_from": "Alexandria"}], "energy_above_that_mixture_meV_per_atom": 64}, "structure": {"cell": {"a": 4.703, "c": 33.836}, "sites": [["Ag", "6c", 0, 0, 0.1949], ["Ac", "6c", 0, 0, 0.3921], ["Se", "6c", 0, 0, 0.1147], ["S", "6c", 0, 0, 0.3022]], "relaxed_in": "r²SCAN+rVV10", "before_relaxation": {"source": "a calculated one from the Alexandria database", "space_group": "R-3m", "cell": {"a": 4.732, "c": 34.155}, "sites": [["Ag", "6c", 0, 0, 0.1951], ["Ac", "6c", 0, 0, 0.3914], ["Se", "6c", 0, 0, 0.1142], ["S", "6c", 0, 0, 0.3024]]}}, "notes_on_the_results": {"notes": ["Through its 4 Se, Ag shares edges with 3 Ag and 3 Ac, and corners with 6 Ag (Ag–Se–Ag 112°) and 6 Ac. Through its 3 Se and 4 S, Ac shares edges with 3 Ag and 9 Ac, and corners with 6 Ag.", "No moments survive from a start with parallel spins.", "The band gap is indirect, from a point near k = (0.13, 0, 1.17) to Γ. At their nearest, the two edges' k-points lie 0.29 Å⁻¹ apart. The least direct gap lies at Γ. Here k is in the reciprocal axes of the conventional cell."]}, "run_times": {"relaxation_and_ground_state": ["The learned potential PET-MAD, first guess at the structure, which DFT may not use (8 atoms): 9 s on 4 vCPUs (AMD EPYC).", "r²SCAN+rVV10 single point, 3 runs (8 atoms): from 19 s (49 k-points) to 59 s (242 k-points) on 4 vCPUs (Intel Xeon), summing to 2.2 min.", "r²SCAN+rVV10 relaxation (8 atoms, 49 k-points, 8 steps): 2.9 min on 4 vCPUs (Intel Xeon).", "r²SCAN+rVV10 single point with band energies, 2 runs (8 atoms, 49 k-points): 33 s (bands at 20 k-points) and 56 s (bands at 57 k-points) on 4 vCPUs (Intel Xeon).", "r²SCAN+rVV10+SOC single point with band energies (8 atoms, 49 k-points, bands at 9 k-points): 37 s on 16 vCPUs (Intel Xeon).", "Together these used 37 vCPU-minutes."]}}